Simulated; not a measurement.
{"formula": "Zr3Pd2Zn9", "space_group": "Immm", "property": "orbital make-up of the electronic states", "method": {"name": "r²SCAN, with Löwdin's projections of the states", "program": "our DFT code", "known_error": "In our tests on 61 crystals, our DFT code and VASP agreed within 0.05 eV on a centre and 1 point on a share nine times in ten, but another choice of orbitals often changes a share by 10 to 60% of itself, and typically moves a centre by 0.1 eV, or by 0.3 for an early metal's d and 0.7 for a metal's p."}, "notes": ["Our DFT code projects the states on free atoms' orbitals, made orthogonal by Löwdin's method, and our own script averages over energy, so counts and shares are approximate.", "A shell's centre is the mean energy of the middle 80% of its filled states, over all its element's atoms, and its marks are the means around their 10% and 90% points. Its count includes its share of the bonds, so a formally empty shell has one too.", "In our tests against measurement (in arXiv:1505.05245 and arXiv:2007.11150), r²SCAN put the d states of Zn and Cd 1.6 to 3.2 eV too high.", "Energies are from the Fermi level, and states are counted down to −12 eV, or −17 for Zr 4d and Zn 3d. A shell may have gaps between its marks, so its centre is a mean and needn't be a level. Weight in a distant band can pull a mark far out, and the centre too.", "Densities of states are of both spins, and are converged to about 5%, except beside narrow peaks and in dips. Those at the Fermi level are averaged over about 0.1 eV, so beside a steep edge they take in its tail.", "The rest of the states lies in shells that aren't named, such as most elements' outer s, or in no orbital, as between the atoms. Most metals' empty p shells aren't projected on, so their neighbours' counts and shares take in part of that weight."], "structure": {"cell": {"a": 4.193, "b": 8.643, "c": 12.277}, "sites": [["Zr", "2a", 0, 0, 0], ["Zr", "4i", 0, 0, 0.2971], ["Pd", "4h", 0, 0.176, 0.5], ["Zn", "2d", 0.5, 0, 0.5], ["Zn", "8l", 0, 0.2794, 0.1363], ["Zn", "8l", 0, 0.3632, 0.3398]], "relaxed_in": "r²SCAN", "starting_structure": "a calculated one from the Alexandria database"}, "values": {"filled_shells": {"Zr 4d": {"electrons_per_atom": 3.6, "centre_eV": -1.83, "lower_mark_eV": -5.8, "upper_mark_eV": -0.3}, "Pd 4d": {"electrons_per_atom": 9.4, "centre_eV": -3.46, "lower_mark_eV": -5.3, "upper_mark_eV": -2.1}, "Zn 3d": {"electrons_per_atom": 9.9, "centre_eV": -7.44, "lower_mark_eV": -8.0, "upper_mark_eV": -6.8}}, "states_at_the_fermi_level_per_eV_per_atom": 0.35, "mean_states_per_eV_per_atom_in_ranges_from_the_fermi_level": {"−1.5 to 0 eV": 0.56, "−0.3 to 0 eV": 0.5, "0 to 0.3 eV": 0.46, "0 to 1.5 eV": 0.42}, "shares_at_the_fermi_level_percent": {"Zr 4d": 61, "Pd 4d": 6, "Zn 3d": 2, "the rest": 31}, "states_at_the_fermi_level_per_eV_per_atom_of_its_element": {"Zr 4d": 0.98, "Pd 4d": 0.15, "Zn 3d": 0.01}}, "ground_state": {"method": "r²SCAN", "program": "our DFT code", "energy_above_hull_meV_per_atom": 32, "magnetic_order": "none"}, "notes_on_the_results": {"notes": ["Within 1.5 eV of the Fermi level the density of states, per eV and atom and averaged over about 0.1 eV, is highest (0.68) at −0.45 eV. Within 1.5 eV of the Fermi level it is lowest (0.35) at the Fermi level."]}, "run_times": {"this_property": ["Our DFT code, r²SCAN single point with density of states (14 atoms, 10×10×10 k-mesh, 17×17×17 k-mesh for the density of states): 1.8 min on 16 vCPUs (AMD EPYC)."]}}